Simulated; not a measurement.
{"formula": "GaAs", "space_group": "F-43m", "property": "the elastic constants, and the bulk, shear and Young's moduli", "method": {"name": "small strains, starting from the crystal as relaxed in RPBE", "program": "our DFT code", "run_in": "RPBE", "as_run": ["Our DFT code strained the relaxed crystal, in RPBE."], "in_general": "The cell is strained slightly along each independent direction, its atoms are relaxed, and the elastic constants are read from the stresses, in the ground state's own method and magnetic order. The moduli are Hill's means for a dense polycrystal at 0 K. They say how a perfect crystal gives at first, and nothing of when it yields or breaks. Our DFT code, VASP or ABINIT gives the forces and stresses, and our own scripts fit the constants to them. Outside our DFT code they also relax the atoms, and they correct VASP's stress for its cutoff."}, "notes": ["Our DFT code strained the relaxed crystal, in RPBE."], "structure": {"cell": {"a": 5.805}, "sites": [["Ga", "4a", 0, 0, 0], ["As", "4c", 0.25, 0.25, 0.25]], "relaxed_in": "RPBE", "starting_structure": "a measured one from the Crystallography Open Database"}, "values": {"bulk_modulus_in_GPa": 55, "shear_modulus_in_GPa": 39, "Young's_modulus_in_GPa": 95}, "notes_on_the_results": {"notes": ["Elastic constants in GPa (atoms relaxed under strains of about 2%): C₁₁ = 92.5, C₁₂ = 36.5, C₄₄ = 48.8.", "A polycrystal, by Hill's mean: bulk modulus 55.2 GPa, shear modulus 39.0 GPa, Young's modulus 94.8 GPa, Poisson's ratio 0.21."]}, "run_times": {"this_calculation": ["Our DFT code, RPBE relaxation in a fixed cell for the elastic constants, 2 runs (2 atoms, 20×20×20 k-mesh, 3 steps): 17 to 42 s each on 16 vCPUs (Intel Xeon)."]}}